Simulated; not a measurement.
{"formula": "KH17C12O", "space_group": "P2_1", "property": "a calculation that gave no result", "of": {"calculation": "a switching path"}, "method": {"name": "a switching path, for the crystal as relaxed in r²SCAN+rVV10", "program": "The DFT code for the ground state"}, "notes": ["The remaining notes are on the crystal's structure and ground state.", "The gap in r²SCAN+rVV10 is typically 20 to 30% too narrow, by our tests."], "structure": {"cell": {"a": 9.259, "b": 6.406, "c": 9.865, "beta": 99.4}, "sites": [["K", "2a", 0.1676, 0.0271, 0.4856], ["H", "2a", 0.0272, 0.216, 0.7591], ["H", "2a", 0.0466, 0.0365, 0.8983], ["H", "2a", 0.037, 0.3549, 0.3215], ["H", "2a", 0.1066, 0.7046, 0.1316], ["H", "2a", 0.1182, 0.2217, 0.1096], ["H", "2a", 0.1551, 0.56, 0.7846], ["H", "2a", 0.2592, 0.1765, 0.2514], ["H", "2a", 0.2739, 0.3845, 0.1392], ["H", "2a", 0.2944, 0.8919, 0.8601], ["H", "2a", 0.3104, 0.6996, 0.9902], ["H", "2a", 0.298, 0.2378, 0.7521], ["H", "2a", 0.3127, 0.3072, 0.927], ["H", "2a", 0.357, 0.6836, 0.2618], ["H", "2a", 0.4565, 0.7431, 0.9001], ["H", "2a", 0.4585, 0.3625, 0.8365], ["H", "2a", 0.4838, 0.8111, 0.6896], ["H", "2a", 0.525, 0.8527, 0.4505], ["C", "2a", 0.032, 0.6108, 0.1822], ["C", "2a", 0.1171, 0.4455, 0.2754], ["C", "2a", 0.1961, 0.2977, 0.1897], ["C", "2a", 0.1968, 0.5128, 0.5315], ["C", "2a", 0.2204, 0.5441, 0.3929], ["C", "2a", 0.2734, 0.5709, 0.785], ["C", "2a", 0.2946, 0.6152, 0.6392], ["C", "2a", 0.3371, 0.7363, 0.8889], ["C", "2a", 0.3387, 0.664, 0.3673], ["C", "2a", 0.3393, 0.3564, 0.8279], ["C", "2a", 0.4099, 0.7348, 0.6079], ["C", "2a", 0.4343, 0.7593, 0.4727], ["O", "2a", 0.0925, 0.394, 0.5602]], "relaxed_in": "r²SCAN+rVV10", "starting_structure": "a measured one from the Crystallography Open Database"}, "ground_state": {"method": "r²SCAN+rVV10", "program": "dft", "energy_above_hull_meV_per_atom": 79, "magnetic_order": "none"}, "notes_on_the_results": {"notes": ["The polarisation would be the change from a reference, a non-polar structure halfway to the reversed crystal, and each one that DFT was given couldn't be relaxed, or changed too far as it relaxed. The search found only far references, which take a large shear, or a shift of over 1.2 Å for some atom or 0.56 Å as a root mean square. A real crystal may well not switch by so long a route.", "The remaining notes are on the crystal's structure and ground state.", "Its volume ends 7% smaller than in the measured structure from which it began. The calculation leaves out thermal and zero-point expansion."]}, "run_times": {"this_calculation": ["The learned potential PET-OMat, screening of polarisation-switching paths (62 atoms, 2 paths): 73 s on 4 vCPUs (AMD EPYC).", "r²SCAN+rVV10 relaxation, 6 runs (62 atoms): from 24 s (16 k-points, 10 steps) to 65 s (72 k-points, 15 steps) on 16 vCPUs (AMD EPYC), summing to 4.7 min.", "r²SCAN+rVV10 relaxation, unconverged (62 atoms, 18 k-points, 30 steps): 74 s on 16 vCPUs (AMD EPYC).", "Together these used 1.7 vCPU-hours."]}}